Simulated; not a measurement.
{"formula": "C15H8ClNO2", "space_group": "P-1", "property": "band gap", "method": {"name": "HSE06, without phonons or spin–orbit coupling, but for the values that name the coupling", "program": "dft", "known_error": ""}, "notes": ["HSE06's band edges were sought on its k-mesh, at points where the ground state's bands lie at or near their edges, and where its own levels pointed to a narrower gap. So a place that symmetry doesn't fix is usually taken from those bands, and is only rough.", "Coordinates of k are in the reciprocal axes of the conventional cell."], "values": {"band_gap_eV": 3.26, "gap_type": "indirect, but nearly direct", "valence_top_at": "Γ", "conduction_bottom_at": "near k = (−0.22, 0.21, 0.24)", "least_direct_gap_eV": 3.28, "least_direct_gap_at": "Γ", "band_gap_with_spin_orbit_eV": 3.25}, "structure": {"cell": {"a": 7.392, "b": 7.659, "c": 9.672, "alpha": 83.7, "beta": 84.61, "gamma": 87.49}, "sites": [["C", "2i", -0.0034, 0.48, 0.308], ["C", "2i", 0.0271, 0.4055, 0.8139], ["C", "2i", 0.028, 0.9903, 0.2884], ["C", "2i", 0.1185, 0.7583, 0.9679], ["C", "2i", 0.1176, 0.0737, 0.1689], ["C", "2i", 0.1298, 0.6399, 0.095], ["C", "2i", 0.1357, 0.8936, 0.3823], ["C", "2i", 0.1669, 0.4126, 0.3363], ["C", "2i", 0.2026, 0.3369, 0.8459], ["C", "2i", 0.2106, 0.2304, 0.9664], ["C", "2i", 0.3016, 0.5699, 0.1259], ["C", "2i", 0.3062, 0.0621, 0.1453], ["C", "2i", 0.3208, 0.456, 0.2446], ["C", "2i", 0.3241, 0.8864, 0.3565], ["C", "2i", 0.4163, 0.972, 0.2377], ["H", "2i", 0.1182, -0.0003, 0.6922], ["H", "2i", 0.0731, 0.8248, 0.477], ["H", "2i", 0.1222, 0.5554, 0.6215], ["H", "2i", 0.1825, 0.3234, 0.43], ["H", "2i", 0.3244, 0.3709, 0.7793], ["H", "2i", 0.417, 0.608, 0.0532], ["H", "2i", 0.4534, 0.3983, 0.2654], ["H", "2i", 0.4374, 0.0286, 0.7804], ["O", "2i", 0.2453, 0.8083, 0.8837], ["O", "2i", 0.3621, 0.1567, 0.0209], ["N", "2i", 0.0593, 0.1828, 0.0551], ["Cl", "2i", 0.451, 0.7651, 0.4781]], "relaxed_in": "r²SCAN+rVV10", "starting_structure": "a measured one from the Crystallography Open Database"}, "ground_state": {"method": "r²SCAN+rVV10", "program": "dft", "energy_above_hull_meV_per_atom": 280, "band_gap_eV": 2.63, "magnetic_order": "none"}, "notes_on_the_results": {"notes": ["The gap with spin–orbit coupling is HSE06's, less the 0.01 eV that the coupling takes from the gap in r²SCAN on this structure.", "The remaining notes are on the crystal's structure and ground state.", "Its volume ends 7% smaller than in the measured structure from which it began. The calculation leaves out thermal and zero-point expansion."]}, "run_times": {"this_property": ["HSE06 single point with band energies (54 atoms, 18 k-points, bands at 7 k-points): 47 s on 32 vCPUs (Intel Xeon).", "r²SCAN single point, 2 runs (54 atoms): 10 s (18 k-points) and 24 s (75 k-points) on 16 vCPUs (Intel Xeon).", "r²SCAN single point with band energies, 2 runs (54 atoms, 18 k-points): 11 s (bands at 30 k-points) and 36 s (bands at 89 k-points) on 16 vCPUs (Intel Xeon).", "r²SCAN+SOC single point with band energies (54 atoms, 18 k-points, with a search for the band edges over many further k-points): 28 s on 16 vCPUs (AMD EPYC).", "Together these used 54 vCPU-minutes.", "Of these, the runs added for a study of the band edges with spin–orbit coupling (methods run: r²SCAN, r²SCAN+SOC) used 29 vCPU-minutes.", "A calculation may also rest on runs that weren't added for it."]}}